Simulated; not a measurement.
{"formula": "K3NpO2F5", "space_group": "I4_1/a", "property": "relaxed structure and formation energy", "method": {"name": "r²SCAN+U (U = 1 eV on Np)", "program": "dft", "known_error": "On 18 oxides and halides of Np and Pu in our tests, each left out of the fit of its elements' energies, it missed measured formation enthalpies by 0.04 eV per atom on average, but, partly against estimated enthalpies, it put some halides 0.05 to 0.27 too low."}, "notes": ["A learned potential took the relaxation's first steps, and DFT finished it. No distortion of lower symmetry was looked for, except any that an order of spins or orbitals brings, so the crystal may be unstable against one.", "The values with spin–orbit coupling rest on a further run, with no atom moved and the spins started along c. All the others leave it out.", "The hull is built from a list of measured and predicted phases of these elements, in the same method. Most of those were relaxed by a learned potential and then loosely by DFT, which in a few left the potential's cell as it was.", "The energies of the metals with a U, and of O₂, F₂ and Cl₂, each have a shift that is fitted to measured formation enthalpies.", "In our tests on halides, partly against estimated enthalpies, the method favoured trivalent Np too much, by up to 0.25 eV per atom, which bears on the energy above the hull.", "A label such as K1 counts that element's sites, in the structure's order.", "The formation energy is relative to bcc K, Np's fitted energy, O₂'s fitted energy and F₂'s fitted energy.", "The moments on neptunium are the spins alone, without the orbital moment, which opposes the spin and is usually as large or larger. The real moments on neptunium, and their order, may be quite different, or they may vanish.", "Neptunium has no stable isotope, so this crystal is radioactive.", "The formation energy isn't corrected for spin–orbit coupling.", "In our tests on NpO₂ and PuO₂, the gap in r²SCAN+U was 0.9 to 1.4 eV too narrow (against the measured gaps in McCleskey et al., J. Appl. Phys. 113, 013515, 2013).", "With spin–orbit coupling a gap in r²SCAN+U is usually too narrow, so it needn't be nearer the real one than the gap without.", "r²SCAN+U can choose the wrong magnetic order, or give one to a crystal that really has none."], "caution": "Some of these results are doubtful; see the notes after them.", "values": {"formation_energy_eV_per_atom": -3.163, "energy_above_hull_meV_per_atom": 0, "band_gap_eV": 2.21, "gap_is_direct": true, "least_direct_gap_eV": 2.21, "density_g_per_cm3": 4.29, "volume_Å3_per_atom": 16.95, "magnetic_order": "ferromagnetic", "kind_of_order_is_decided_in_this_method": false, "net_moment_μB_per_formula_unit": 1.0, "band_gap_with_spin_orbit_eV": 1.86, "dimensions_of_bonding": 3, "is_polar": false, "nearest_neighbours_Å": {"Np–O": 1.79, "Np–F": 2.24, "K–F": 2.53}, "neighbours": {"K1": "4 F at 2.65 Å and 4 O at 2.87 Å", "K2": "6 F (4 at 2.53 and 2 at 2.62 Å) [KF₆ octahedron, angles 83 to 97°]", "K3": "7 F at 2.60 to 3.11 Å and 3 O (1 at 2.99, 1 at 3.10 and 1 at 3.51 Å) [1 more O at 4.07 Å]", "Np": "2 O at 1.79 Å (179° apart) and 5 F (2 at 2.24, 2 at 2.28 and 1 at 2.31 Å) [distorted NpO₂F₅ pentagonal bipyramid]", "O": "1 Np at 1.79 Å and 4 K (3 at 2.87 to 3.10 and 1 at 3.51 Å)", "F1": "1 Np at 2.31 Å and 5 K (1 at 2.62, 2 at 2.86 and 2 at 3.11 Å)", "F2": "1 Np at 2.24 Å and 3 K (1 at 2.60, 1 at 2.65 and 1 at 2.70 Å)", "F3": "1 Np at 2.28 Å and 4 K at 2.53 to 3.05 Å"}, "shortest_distances_of_other_pairs_Å": {"K–K": 3.64, "K–Np": 3.74}, "lowest_mixture_of_other_formulas": [{"formula": "K5NpF9", "space_group": "Cmc2_1", "share_of_atoms": 0.636, "formation_energy_eV_per_atom": -3.365, "structure_is_by_analogy": true}, {"formula": "K2Np2O7", "space_group": "Imma", "share_of_atoms": 0.2, "formation_energy_eV_per_atom": -2.816, "structure_is_from": "Alexandria"}, {"formula": "K2NpF6", "space_group": "P-62m", "share_of_atoms": 0.109, "formation_energy_eV_per_atom": -3.633, "structure_is_by_analogy": true}, {"formula": "O2", "share_of_atoms": 0.054}], "energy_above_that_mixture_meV_per_atom": -62}, "measured": ["Measured at an unlisted temperature: a = 9.129 Å and c = 18.076 Å (Radiokhimiya 26, 255, 1984; COD 1530327). The relaxed volume is 1.0% smaller. In the measured cell, the relaxed fractional coordinates put every atom within 0.11 Å of its measured place.", "Measured: volume 17.12 Å³/atom (diffraction)."], "structure": {"origin_choice": 2, "cell": {"a": 9.099, "c": 18.012}, "sites": [["K", "4a", 0, 0.25, 0.125], ["K", "4b", 0, 0.25, 0.625], ["K", "16f", 0.2066, 0.0137, 0.4854], ["Np", "8e", 0, 0.25, 0.3512], ["O", "16f", 0.0445, 0.4419, 0.8993], ["F", "8e", 0, 0.25, 0.4794], ["F", "16f", 0.0195, 0.3962, 0.2519], ["F", "16f", 0.0549, 0.4799, 0.3933]], "relaxed_in": "r²SCAN+U (U = 1 eV on Np)", "before_relaxation": {"source": "a measured one from the Crystallography Open Database", "space_group": "I4_1/a", "origin_choice": 2, "cell": {"a": 9.129, "c": 18.076}, "sites": [["K", "4a", 0, 0.25, 0.125], ["K", "4b", 0, 0.25, 0.625], ["K", "16f", 0.2081, 0.0102, 0.4893], ["Np", "8e", 0, 0.25, 0.3528], ["O", "16f", 0.041, 0.443, 0.8983], ["F", "8e", 0, 0.25, 0.4796], ["F", "16f", 0.0158, 0.3951, 0.2525], ["F", "16f", 0.0434, 0.4799, 0.3936]]}}, "notes_on_the_results": {"notes": ["The lowest orders that were compared lie within 1 meV per magnetic atom of each other, so in this method the crystal would order only below about 10 K, if at all, unless other pairs of spins couple more strongly.", "Another structure of this formula, one from the Materials Project in space group I4_1/amd, lies 4 meV per atom above the crystal, which counts as a tie, and its volume is about 2% larger.", "The relaxed crystal is itself among the listed phases, one from the Materials Project, and the Materials Project or the COD lists a sample in its space group.", "The magnetic order is undecided, since the lowest states are too close to rank with confidence.", "Occupations of the f shells' natural orbitals, out of 1 for each spin, with U = 1 eV on Np: Np, majority 1.00, 0.62, 0.26 × 2, 0.10 × 2, 0.03 and minority 0.57, 0.24, 0.23, 0.09, 0.08, 0.03, 0.02. These 5f orbitals are found without spin–orbit coupling, which would mix them, so the real states are combinations of them.", "The electrons with a U may settle in several states, and this is the lowest that a search found in this cell.", "The band gap is direct, at the zone-boundary point k = (0, 0, 1). Both edges of the gap belong to the majority spin. Here k is in the reciprocal axes of the conventional cell.", "Its band edges weren't searched for again with spin–orbit coupling, so its gap with that may be too wide."]}, "run_times": {"relaxation_and_ground_state": ["The learned potential PET-OMat, first guess at the structure, which DFT may not use (44 atoms): 12 s on 4 vCPUs (AMD EPYC).", "r²SCAN+U single point, 12 runs (spin-polarised): from 25 s (44 atoms, 16 k-points, light settings) to 2.6 min (88 atoms, 8 k-points, light settings) on 16 vCPUs (AMD EPYC), summing to 15 min.", "r²SCAN+U single point, 3 runs (44 atoms, light settings): from 37 s (16 k-points) to 47 s (9 k-points, spin-polarised) on 4 vCPUs (AMD EPYC), summing to 2.2 min.", "r²SCAN+U search for the lowest filling of the orbitals (44 atoms, 9 k-points, spin-polarised, light settings): 1.8 min on 16 vCPUs (AMD EPYC).", "r²SCAN+U search for the lowest filling of the orbitals (44 atoms, 9 k-points, spin-polarised, light settings): 56 s on 4 vCPUs (AMD EPYC).", "r²SCAN+U relaxation (44 atoms, 16 k-points, spin-polarised, 9 steps): 4.2 min on 16 vCPUs (AMD EPYC).", "r²SCAN+U single point with band energies, 3 runs (44 atoms, spin-polarised): from 54 s (16 k-points, bands at 12 k-points) to 1.8 min (4×4×4 k-mesh, bands at 38 k-points) on 16 vCPUs (AMD EPYC), summing to 4.4 min.", "r²SCAN+U+SOC single point with band energies (44 atoms, 16 k-points, bands at 12 k-points): 9.6 min on 16 vCPUs (AMD EPYC).", "Together these used 9.5 vCPU-hours."]}}